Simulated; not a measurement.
{"formula": "CuTe", "space_group": "Pmmn", "property": "relaxed structure and ground state", "method": {"name": "rev-vdW-DF2", "program": "VASP 6.6.1", "in_general": "The crystal is relaxed with density functional theory in VASP, a plane-wave PAW code, using rev-vdW-DF2, a nonlocal van der Waals functional, with spin. DFT starts from a learned potential's guess (PET-MAD or PET-OMat) where that lies near the starting structure, and from the starting structure too where the guess goes far. A few collinear magnetic orders are tried wherever a moment survives, and the relaxation keeps the starting symmetry unless such an order lowers it. All this is at 0 K, for perfectly ordered crystals, without zero-point energy, spin–orbit coupling or a Hubbard U. VASP gives the energies, forces and stresses, and our own optimiser moves the atoms and the cell, with the stress corrected for the finite cutoff."}, "values": {"volume_Å3_per_atom": 22.7, "density_g_per_cm3": 6.99, "formation_energy_eV_per_atom": -0.043, "band_gap_eV": 0.0, "magnetic_order": "none"}, "structure": {"origin_choice": 2, "cell": {"a": 3.215, "b": 4, "c": 7.06}, "sites": [["Cu", "2a", 0.25, 0.25, 0.0397], ["Te", "2b", 0.25, 0.75, 0.2764]], "relaxed_in": "rev-vdW-DF2", "starting_structure": "a measured one from the Crystallography Open Database", "before_relaxation": {"space_group": "Pmmn", "origin_choice": 2, "cell": {"a": 3.155, "b": 4.092, "c": 6.956}, "sites": [["Cu", "2a", 0.25, 0.25, 0.0473], ["Te", "2b", 0.25, 0.75, 0.2787]]}}, "measured": ["Measured at an unlisted temperature: a = 3.155 Å, b = 4.092 Å and c = 6.956 Å (Pertlik, Mineralogy and Petrology 71, 149, 2001; COD 1526237). The relaxed volume is 1.1% larger. In the measured cell, the relaxed fractional coordinates put every atom within 0.06 Å of its measured place."], "notes_on_the_results": {"notes": ["Relaxed CuTe: space group Pmmn, 4 atoms in the primitive cell, 22.70 Å³ per atom, 6.99 g/cm³", "Neighbours: Cu has 4 Te (2 at 2.61 and 2 at 2.75 Å) and 6 Cu (4 at 2.63 and 2 at 3.22 Å). Te has 4 Cu (2 at 2.61 and 2 at 2.75 Å).", "The strongest bonds, judged by their lengths, form layers, and the shortest contact between those is Te–Te at 4.07 Å.", "Formation energy: −0.043 eV per atom, from fcc Cu (space group Fm-3m) and trigonal Te (space group P3_121).", "Magnetism: no moments. No lower state came from starting with parallel spins.", "Band gap (rev-vdW-DF2): none, so it is a metal. The density of states at the Fermi level, averaged over about 0.1 eV, is 0.35 per eV per atom."]}, "run_times": {"this_calculation": ["VASP, rev-vdW-DF2 single point, 3 runs (4 atoms, light settings): from 18 s (48 k-points, spin-polarised) to 22 s (252 k-points, spin-polarised) on 16 vCPUs (AMD EPYC), summing to 61 s.", "The learned potential PET-OMat, finite-difference Hessian to precondition DFT's relaxation, 2 runs (4 atoms): 8 to 11 s each on 4 vCPUs (AMD EPYC).", "VASP, rev-vdW-DF2 relaxation, 2 runs (4 atoms): 2.2 min (210 k-points, 7 steps) and 4.3 min (1,200 k-points, 4 steps) on 16 vCPUs.", "VASP, rev-vdW-DF2 single point with band energies (4 atoms, 448 k-points, bands at 240 k-points): 63 s on 16 vCPUs (AMD EPYC).", "Together these used 2.3 vCPU-hours."]}}